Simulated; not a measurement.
{"formula": "CuCoCrF6", "space_group": "P-31c", "property": "magnetocrystalline anisotropy and orbital moments", "method": {"name": "r²SCAN with spin–orbit coupling, by second variation with a local stand-in for r²SCAN's exchange–correlation kernel in the spins' response", "program": "dft", "known_error": "On insulators with first-row d³ or high-spin d⁵ ions in our tests, it missed the measured anisotropy by up to 0.35 meV per magnetic atom."}, "notes": ["These values belong to the calculated collinear order, which may well not be the real one, and another order would have others.", "The finest k-mesh has 1,568 points, with 123 empty bands and a smearing of 0.1 eV.", "The remaining notes are on the crystal's structure and ground state.", "In our tests on five chlorides and bromides, the gap in r²SCAN with a U was up to 1.5 eV too narrow. We have tested no fluoride, whose gap may be several eV too narrow.", "r²SCAN+U can choose the wrong magnetic order, or give one to a crystal that really has none."], "caution": "Some of these results are doubtful; see the notes after them.", "structure": {"cell": {"a": 5.225, "c": 9.051}, "sites": [["Cu", "2b", 0, 0, 0], ["Co", "2c", "1/3", "2/3", 0.25], ["Cr", "2d", "2/3", "1/3", 0.25], ["F", "12i", 0.017, 0.3584, 0.6353]], "relaxed_in": "r²SCAN+U (U = 2.3 eV on Co and 1 eV on Cr)", "starting_structure": "a calculated one from the Alexandria database"}, "values": {"anisotropy_constant_MJ_per_m3": null}, "ground_state": {"method": "r²SCAN+U", "program": "dft", "energy_above_hull_meV_per_atom": 111, "magnetic_order": "ferromagnetic", "kind_of_order_is_decided_in_this_method": false}, "notes_on_the_results": {"notes": ["None of the figures below is given as a value, since r²SCAN loses the gap that the crystal has in its ground state.", "Spin–orbit coupling is added to the collinear state by second variation. In r²SCAN the spin moments within atomic spheres are Cu 0.20, Co 2.46, Cr 2.43, F 0.05 μB. This calculation leaves out the U, so its moments and gap differ from the ground state's. The net spin moment gives μ₀M = 0.65 T. The magnetic atoms are taken to be those of Co and Cr.", "The spins come out lying in the plane at right angles to c. Along c they cost 0.82 meV per magnetic atom more, so K = −2.46 MJ/m³, to within about 0.31 from the k-points and their smearing.", "Orbital moments within atomic spheres, in second variation, with the spins along c and then along [1 −1 0], and positive where parallel to the atom's spin: Cu 0.046 and 0.039; Co 0.194 and 0.277; Cr −0.028 and −0.027 μB.", "The remaining notes are on the crystal's structure and ground state.", "The magnetic order is undecided, since the lowest states are too close to rank with confidence.", "The gap depends on the order: in r²SCAN+U and on the same k-points, another state, with opposed spins and no net moment, has a gap that is 0.09 eV wider."]}, "run_times": {"this_property": ["r²SCAN single point with force-theorem magnetic anisotropy (18 atoms, 75 k-points, spin-polarised): 84 s on 4 vCPUs (AMD EPYC).", "r²SCAN single point with force-theorem magnetic anisotropy, 2 runs (18 atoms, 196 k-points, spin-polarised): 44 s and 1.8 min (1,568-point k-mesh for the non-self-consistent bands) on 16 vCPUs (AMD EPYC).", "pymatgen, Ewald sums of magnetic dipoles: 1 s on 4 vCPUs (AMD EPYC).", "Together these used 45 vCPU-minutes."]}}